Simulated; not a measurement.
{"formula": "EuGa2O(BO3)2", "space_group": "C2", "property": "magnetic ground state among collinear orders", "method": {"name": "r²SCAN", "program": "dft", "known_error": "On compounds whose moments are Eu's in our tests, it told rightly whether a magnet has a net moment or is an antiferromagnet in 40 of 65, gave a net moment to 25 of the 51 antiferromagnets, and gave moments to all 6 that have no magnetic order. Its competing phases and elements may have used any of our builds. Put on one zero, their energies agreed within 0.13 meV per atom in nine of ten, but about one magnetic run in fifty ended in another state."}, "notes": ["The moments are spins alone, and a site's is that within a sphere whose radius is about 0.4 of its atom's shortest bond.", "The polarisation is averaged over about 0.1 eV.", "r²SCAN can make the volume of a compound of divalent Eu 5% too small.", "r²SCAN can choose the wrong magnetic order in a metal."], "caution": "Some of these results are doubtful; see the notes after them.", "values": {"magnetic_order": "ferromagnetic", "kind_of_order_is_decided_in_this_method": false, "net_moment_μB_per_formula_unit": 7.0, "magnetisation_T": 0.48, "site_moments_μB": {"Eu": 6.76}, "list_of_orders_from_another_structure_or_filling": [{"order": "parallel spins", "energy_meV_per_magnetic_atom": 0}, {"order": "spins opposed in none of the other Eu–Eu pairs at 4.90 Å, none of the bridged Eu–Eu pairs at 4.91 Å and all of the Eu–Eu pairs at 8.63 Å", "energy_meV_per_magnetic_atom": 0.1}, {"order": "spins opposed in all of the other Eu–Eu pairs at 4.90 Å, half of the bridged Eu–Eu pairs at 4.91 Å and half of the Eu–Eu pairs at 8.63 Å", "energy_meV_per_magnetic_atom": 0.3}]}, "structure": {"cell": {"a": 8.515, "b": 4.901, "c": 8.649, "beta": 109.46}, "sites": [["Eu", "2a", 0, 0, 0], ["Ga", "4c", 0.0519, 0.4826, 0.7064], ["B", "4c", 0.2427, 0.9968, 0.7967], ["O", "2b", 0, 0.3859, 0.5], ["O", "4c", 0.1054, 0.836, 0.7765], ["O", "4c", 0.1081, 0.388, 0.1991], ["O", "4c", 0.2308, 0.2689, 0.8343]], "relaxed_in": "r²SCAN", "starting_structure": "a calculated one, made by putting other elements into a structure from the Materials Project or the Crystallography Open Database and relaxing it with the learned potential PET-OMat"}, "ground_state": {"method": "r²SCAN", "program": "dft", "energy_above_hull_meV_per_atom": 61}, "notes_on_the_results": {"notes": ["By their coarse meshes of k-points, the list's energies can be several meV off.", "The runs in the list of orders had another structure, spin state or filling of the orbitals than the ground state, so their energies don't measure the coupling of its spins.", "The crystal's relaxation moved far from the starting structure.", "The crystal's relaxation began in space group R32 with 12 atoms in the primitive cell, and didn't keep that symmetry.", "Another structure of this formula, one built by analogy with a form of SrGa₂B₂O₇, in space group Cmcm, lies 37 meV per atom below the crystal.", "Going by its formulas, the lowest mixture of competing phases holds more trivalent Eu than the crystal does. r²SCAN binds that ion too weakly, and so puts the crystal too low against that mixture.", "The magnetic order is undecided, since the lowest states are too close to rank with confidence. One of them has opposed spins and no net moment, and the values are for another.", "This is the lowest state found from 11 collinear starts. The list's distances and energies, per Eu, are from rougher runs with fewer k-points, on one structure close to the final one. With the two compared states relaxed and with the full k-points, the best other state lies 0.1 meV per Eu higher. The list leaves out further states, from +0.3 up.", "The starting structure's symmetry leaves electrons in a partly filled degenerate level, so strains that split it were tried too, and led to this state.", "Parallel spins gain 40 meV per Eu on leaving the crystal's symmetry, under which the electrons share a degenerate level's orbitals equally. That comes from filling some of those orbitals rather than others, together with the distortion, and mostly from the filling if the atoms hardly move.", "It isn't a half-metal: the minority spin has a gap of 4.62 eV, but the bands that touch have opposite spins. r²SCAN puts europium's filled 4f states too high, which often closes a gap, and then makes its magnetic order and spin polarisation unreliable. In that functional the crystal's electrons nearly fill whole bands, so the real one may well be a semiconductor."]}}